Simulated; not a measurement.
{"material": "amorphous SiO₂/largely crystalline HfO₂ with an oxide layer of 50% Ra and 50% Zr", "family": "dipole layers between amorphous silica and largely crystalline hafnia", "design": {"dopant": "Zr", "codopant": "Ra", "share": 50}, "added_cations_1e14_per_cm2": {"Ra": 3.63, "Zr": 3.63}, "method": "Learned potentials made this structure. NEP89 quenched the two films, and PET-MAD relaxed them, and then, with every mass set to 25 u, melted the middle of the stack at 5000 K, held it at 3200 K for 4.5 ps, cooled it to 1400 K in 9 ps and then to 100 K, and relaxed it. r²SCAN at 500 eV (PAW, Γ point, dipole correction) then relaxed it for up to 12 steps, towards 0.12 eV/Å. Atoms tagged 0 stayed where the potentials put them, and those tagged 2 moved as one body. The undoped stacks' and crystalline oxides' values were calculated beforehand in the DFT code, with the same PAW files. A threshold shift is the vacuum step of a blank, which is the same stack with a layer of HfO₂, less this stack's.", "check_against_measurements": "This method missed its check: for six elements, differences between mean shifts were 0.32 V off, where 0.25 was allowed and predicting no change gives 0.44. That supports a large change's direction, and not its size. The other quantities are unchecked. No measured shift was compared for Ra. No measured shift was compared for Zr.", "limits": "There is no silicon channel, gate metal or fixed charge, and the layer was put at the interface by hand. The potentials have no explicit long-range electrostatics. PET-MAD's energies favour large dipoles more than r²SCAN's do, so it probably exaggerates differences between layers. The slab's free faces can set its gap. The melt's height is fixed by an assumed volume for each oxide, which the added thickness mostly repeats.", "note": "This is one small glass. Its step scatters from glass to glass by 0.6 to 1.2 V, depending on the layer, so only the mean of many is a prediction. A state's shares are as the DFT code divides it among the atoms, and another division would give other shares.", "zero_of_the_shifts": "The blank only adds HfO₂ to HfO₂, which should shift nothing, yet its vacuum step lies 0.26 ± 0.05 V from that of the stack with no layer, for an unknown cause. So the zero of these shifts is unsure by about that much, and those from the blank were mostly more negative than the measured ones.", "threshold_shift_of_all_cells_V": {"mean": -0.737, "standard_error": 0.071, "cells": 128, "mean_from_the_stack_with_no_layer": -0.472}, "r2SCAN": {"vacuum_step_hafnia_less_silica_eV": -0.208, "slab_gap_eV": 4.337, "highest_filled_state_shares": {"O": 0.94, "Si": 0.03, "Hf": 0.0, "Ra": 0.01, "Zr": 0.02}, "lowest_empty_state_shares": {"O": 0.69, "Si": 0.21, "Hf": 0.03, "Ra": 0.05, "Zr": 0.02}, "threshold_shift_V": -0.339, "largest_force_left_eV_per_angstrom": 0.109, "dopants": {"Ra": {"effective_coordination_number": 5.37, "oxygen_bond_angstrom": 2.807, "share_of_its_oxygens_on_Si": 0.32, "share_of_its_oxygens_on_Hf": 0.59}, "Zr": {"effective_coordination_number": 4.56, "oxygen_bond_angstrom": 2.035, "share_of_its_oxygens_on_Si": 0.38, "share_of_its_oxygens_on_Hf": 0.38}}, "Si_O_Si_bridges": 43, "oxygens_on_one_Si": 9, "O_O_bonds": 0}, "structure_from_the_learned_potentials": {"cell_angstrom": [10.5, 10.5, 30.0], "elements": "O O Si Si O O O O O Si O O O Si Si Si O O Si O Si O O Si O Si O Si O O O O O O O Si Si O Si O Si Si Si O O O Si Si O Si O O O O Si O O Si O O O O O O Si O O O O O Si O Hf O O O O Hf Hf Hf O O O O O Hf O Hf O Hf O O O O Hf Hf O O Hf O O O Hf Hf Hf O O O O Hf O O Hf O O Hf Hf O O O O O O O O Hf O Hf O O O O Hf O O O Hf Hf O Hf O O Hf O Ra Zr O O Ra O O Ra O O O O Zr O Zr O Zr O Ra O", "tags": "01011100010100111110101100111011011000000010000101000001101110110101001122121222111121212111222212121112122211222112112212211112111212212221121211111111111111111111", "positions_angstrom": [[4.548, 9.423, 6.434], [9.841, 3.455, 9.524], [1.286, 8.733, 9.043], [0.615, 2.512, 9.909], [2.6, 10.488, 15.436], [3.783, 0.466, 10.703], [8.358, 1.677, 8.604], [8.595, 7.397, 7.898], [8.01, 4.345, 7.71], [4.064, 6.694, 10.366], [7.079, 8.586, 5.945], [0.243, 1.461, 11.097], [4.397, 6.359, 8.821], [4.321, 5.8, 7.325], [5.071, 8.673, 14.291], [2.884, 0.296, 13.877], [8.895, 8.56, 10.18], [8.518, 5.097, 12.631], [9.664, 5.768, 11.739], [0.946, 1.65, 8.586], [9.376, 7.28, 9.302], [2.76, 8.645, 8.356], [5.995, 1.418, 9.831], [4.654, 4.302, 11.991], [8.089, 6.135, 5.718], [7.242, 4.876, 6.365], [9.669, 9.88, 12.223], [4.402, 1.794, 9.934], [5.367, 0.714, 16.16], [6.336, 0.711, 5.462], [7.636, 7.845, 12.378], [4.009, 9.636, 13.213], [6.229, 2.314, 7.502], [6.53, 9.326, 14.454], [3.102, 4.44, 12.485], [0.662, 1.818, 6.976], [0.393, 9.435, 6.368], [3.767, 2.085, 8.436], [6.037, 2.273, 5.904], [2.039, 2.406, 6.4], [8.977, 3.139, 8.173], [6.831, 1.205, 8.502], [0.605, 10.46, 11.64], [0.237, 0.528, 6.07], [6.647, 10.227, 7.881], [4.456, 2.57, 5.763], [3.451, 2.866, 7.019], [9.002, 8.428, 11.804], [1.895, 8.942, 5.927], [1.995, 4.757, 11.336], [9.952, 2.892, 6.891], [6.951, 3.549, 5.393], [3.434, 4.455, 7.301], [9.718, 8.455, 5.775], [8.378, 7.651, 6.31], [4.566, 3.096, 10.891], [1.855, 3.47, 10.324], [3.227, 8.516, 6.782], [10.106, 7.281, 12.21], [2.561, 6.106, 10.62], [1.604, 0.094, 12.9], [3.613, 6.975, 6.454], [5.819, 4.23, 13.075], [5.079, 5.74, 11.239], [6.135, 9.835, 6.384], [9.091, 5.948, 10.199], [0.512, 7.299, 9.22], [0.524, 4.911, 11.95], [0.296, 9.447, 7.982], [5.799, 5.492, 6.758], [4.611, 9.714, 11.468], [1.255, 9.539, 10.465], [1.398, 0.148, 23.078], [5.233, 8.902, 22.598], [5.056, 7.208, 13.64], [0.029, 0.151, 24.55], [1.159, 7.11, 20.968], [9.235, 1.897, 24.178], [1.397, 7.148, 23.076], [9.235, 8.896, 24.18], [0.878, 2.372, 18.686], [0.625, 0.115, 20.806], [3.822, 0.243, 20.616], [8.216, 1.866, 14.773], [5.278, 7.15, 24.557], [7.7, 7.007, 19.39], [8.09, 0.147, 24.606], [4.923, 5.379, 20.438], [2.51, 1.898, 22.794], [10.297, 5.333, 20.475], [3.855, 3.465, 20.094], [3.38, 8.683, 18.65], [0.03, 7.15, 24.551], [8.089, 3.648, 24.605], [3.982, 8.896, 24.182], [6.646, 7.148, 23.083], [6.362, 5.299, 19.031], [10.482, 5.403, 22.593], [4.229, 9.95, 17.262], [7.758, 1.898, 22.794], [3.793, 7.19, 20.742], [7.894, 0.026, 17.07], [7.687, 3.58, 19.292], [1.397, 3.648, 23.077], [4.757, 9.018, 20.465], [8.089, 7.147, 24.607], [5.278, 0.149, 24.555], [7.758, 5.399, 22.794], [7.426, 6.506, 15.004], [4.993, 1.845, 20.519], [7.76, 8.897, 22.794], [5.278, 3.649, 24.557], [3.982, 5.397, 24.183], [1.084, 5.416, 18.814], [1.215, 3.722, 20.922], [3.983, 1.896, 24.184], [7.409, 0.146, 19.094], [6.297, 7.218, 20.829], [10.483, 8.902, 22.594], [5.232, 5.402, 22.599], [3.629, 5.607, 18.777], [0.029, 3.649, 24.549], [2.837, 3.648, 24.605], [8.533, 9.042, 19.524], [2.784, 3.726, 16.794], [10.491, 2.036, 20.446], [6.307, 3.626, 20.966], [6.647, 0.147, 23.083], [6.417, 0.118, 20.937], [9.635, 8.412, 15.764], [9.156, 7.012, 20.826], [2.838, 0.147, 24.605], [2.322, 7.12, 19.291], [10.482, 1.902, 22.592], [2.511, 8.898, 22.79], [8.789, 1.546, 19.472], [9.234, 5.397, 24.179], [6.646, 3.648, 23.083], [5.231, 1.903, 22.599], [2.319, 3.758, 18.734], [9.148, 3.671, 20.713], [2.837, 7.147, 24.604], [10.307, 8.739, 20.48], [2.51, 5.398, 22.792], [5.124, 5.774, 16.509], [7.786, 8.67, 15.948], [7.345, 7.469, 17.48], [8.082, 3.376, 17.329], [0.4, 10.499, 17.021], [6.097, 10.057, 11.709], [5.706, 9.524, 18.659], [7.455, 1.652, 12.438], [6.255, 1.946, 18.883], [0.698, 8.337, 18.744], [3.311, 1.165, 17.689], [4.191, 8.258, 10.823], [3.851, 2.193, 15.942], [8.886, 5.401, 18.898], [7.092, 1.951, 16.279], [3.565, 1.75, 13.906], [6.818, 6.195, 13.17], [4.426, 8.528, 15.781], [9.648, 5.546, 16.239], [5.515, 3.274, 15.924]]}, "structure_after_r2SCAN": {"cell_angstrom": [10.5, 10.5, 30.0], "elements": "O O Si Si O O O O O Si O O O Si Si Si O O Si O Si O O Si O Si O Si O O O O O O O Si Si O Si O Si Si Si O O O Si Si O Si O O O O Si O O Si O O O O O O Si O O O O O Si O Hf O O O O Hf Hf Hf O O O O O Hf O Hf O Hf O O O O Hf Hf O O Hf O O O Hf Hf Hf O O O O Hf O O Hf O O Hf Hf O O O O O O O O Hf O Hf O O O O Hf O O O Hf Hf O Hf O O Hf O Ra Zr O O Ra O O Ra O O O O Zr O Zr O Zr O Ra O", "tags": "01011100010100111110101100111011011000000010000101000001101110110101001122121222111121212111222212121112122211222112112212211112111212212221121211111111111111111111", "positions_angstrom": [[4.548, 9.423, 6.434], [9.839, 3.466, 9.51], [1.286, 8.733, 9.043], [0.592, 2.505, 9.91], [2.36, 10.293, 15.389], [3.741, 0.44, 10.675], [8.358, 1.677, 8.604], [8.595, 7.397, 7.898], [8.01, 4.345, 7.71], [4.037, 6.674, 10.366], [7.079, 8.586, 5.945], [0.172, 1.456, 11.077], [4.397, 6.359, 8.821], [4.321, 5.8, 7.325], [4.861, 8.543, 14.254], [2.694, 0.179, 13.864], [8.82, 8.532, 10.157], [8.453, 5.096, 12.603], [9.603, 5.772, 11.731], [0.946, 1.65, 8.586], [9.37, 7.27, 9.306], [2.76, 8.645, 8.356], [5.986, 1.409, 9.824], [4.601, 4.268, 11.982], [8.089, 6.135, 5.718], [7.242, 4.876, 6.365], [9.527, 9.896, 12.153], [4.387, 1.763, 9.938], [4.992, 0.534, 16.217], [6.336, 0.711, 5.462], [7.544, 7.826, 12.386], [3.865, 9.584, 13.171], [6.229, 2.314, 7.502], [6.291, 9.216, 14.485], [3.054, 4.429, 12.482], [0.662, 1.818, 6.976], [0.393, 9.435, 6.368], [3.767, 2.085, 8.436], [6.037, 2.273, 5.904], [2.039, 2.406, 6.4], [8.977, 3.139, 8.173], [6.831, 1.205, 8.502], [0.48, 10.436, 11.6], [0.237, 0.528, 6.07], [6.647, 10.227, 7.881], [4.456, 2.57, 5.763], [3.451, 2.866, 7.019], [8.884, 8.419, 11.789], [1.895, 8.942, 5.927], [1.952, 4.754, 11.334], [9.952, 2.892, 6.891], [6.951, 3.549, 5.393], [3.434, 4.455, 7.301], [9.718, 8.455, 5.775], [8.378, 7.651, 6.31], [4.521, 3.056, 10.894], [1.826, 3.456, 10.333], [3.227, 8.516, 6.782], [10.029, 7.3, 12.162], [2.532, 6.085, 10.597], [1.442, -0.004, 12.87], [3.613, 6.975, 6.454], [5.762, 4.172, 13.057], [5.039, 5.683, 11.204], [6.135, 9.835, 6.384], [9.073, 5.926, 10.169], [0.512, 7.299, 9.22], [0.476, 4.927, 11.922], [0.296, 9.447, 7.982], [5.799, 5.492, 6.758], [4.553, 9.692, 11.474], [1.195, 9.546, 10.443], [0.835, -0.016, 23.078], [4.67, 8.738, 22.599], [4.895, 7.138, 13.491], [-0.533, -0.013, 24.551], [0.638, 6.939, 20.969], [8.672, 1.733, 24.179], [0.834, 6.984, 23.077], [8.672, 8.732, 24.181], [0.404, 2.21, 18.695], [0.11, -0.042, 20.829], [3.306, 0.059, 20.589], [7.855, 1.81, 14.794], [4.715, 6.987, 24.557], [7.193, 6.846, 19.413], [7.527, -0.017, 24.607], [4.404, 5.211, 20.424], [1.947, 1.734, 22.795], [9.786, 5.179, 20.479], [3.344, 3.286, 20.09], [2.926, 8.468, 18.566], [-0.532, 6.986, 24.552], [7.527, 3.484, 24.606], [3.419, 8.732, 24.182], [6.084, 6.984, 23.084], [5.855, 5.142, 19.044], [9.92, 5.239, 22.594], [3.807, 9.728, 17.199], [7.195, 1.734, 22.795], [3.26, 7.039, 20.747], [7.523, -0.105, 17.111], [7.188, 3.411, 19.324], [0.834, 3.484, 23.078], [4.256, 8.848, 20.444], [7.526, 6.983, 24.608], [4.715, -0.014, 24.556], [7.196, 5.235, 22.794], [7.158, 6.415, 15.014], [4.479, 1.659, 20.509], [7.198, 8.733, 22.795], [4.716, 3.486, 24.558], [3.419, 5.233, 24.184], [0.575, 5.262, 18.793], [0.698, 3.574, 20.928], [3.42, 1.732, 24.184], [6.924, -0.014, 19.088], [5.759, 7.06, 20.83], [9.92, 8.738, 22.595], [4.669, 5.238, 22.6], [3.13, 5.439, 18.782], [-0.533, 3.485, 24.55], [2.274, 3.484, 24.606], [8.026, 8.891, 19.569], [2.357, 3.532, 16.816], [9.99, 1.877, 20.445], [5.776, 3.46, 20.972], [6.084, -0.017, 23.084], [5.889, -0.042, 20.939], [9.32, 8.301, 15.847], [8.64, 6.856, 20.844], [2.275, -0.017, 24.606], [1.823, 6.966, 19.29], [9.92, 1.738, 22.593], [1.948, 8.734, 22.791], [8.287, 1.39, 19.514], [8.671, 5.234, 24.18], [6.083, 3.484, 23.084], [4.668, 1.739, 22.6], [1.832, 3.617, 18.73], [8.645, 3.508, 20.74], [2.274, 6.983, 24.605], [9.797, 8.582, 20.486], [1.947, 5.234, 22.793], [4.733, 5.622, 16.5], [7.479, 8.522, 16.014], [6.95, 7.286, 17.499], [7.636, 3.222, 17.38], [0.095, 10.379, 17.116], [6.029, 10.067, 11.72], [5.248, 9.334, 18.656], [7.476, 1.706, 12.358], [5.76, 1.779, 18.894], [0.229, 8.214, 18.784], [2.866, 0.918, 17.674], [4.15, 8.24, 10.795], [3.473, 2.011, 15.998], [8.371, 5.232, 18.953], [6.713, 1.796, 16.279], [3.269, 1.666, 13.932], [6.712, 6.151, 13.175], [4.141, 8.327, 15.692], [9.204, 5.304, 16.409], [5.117, 3.096, 15.956]]}, "run_times": ["melt and quench of 2 cells with the learned potential PET-MAD, 64 runs (164 atoms): 1,951 to 5,797 s each on 4 vCPUs (AMD EPYC, Intel Xeon).", "r²SCAN relaxation, 128 runs (164 atoms): 260 to 1,866 s each on 16 vCPUs (AMD EPYC, Intel Xeon).", "HSE06 single point, 4 runs (164 atoms): 632 to 1,075 s each on 16 vCPUs (AMD EPYC, Intel Xeon)."]}